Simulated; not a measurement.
{"film": "amorphous In–Ga–Zn oxide (In:Ga:Zn = 1:2:1)", "defect": "none", "method": "Plane-wave PAW DFT in VASP 6.6.1, with the potentials In_d, Ga_d_GW, Zn, O and H, at 450 eV, in a periodic amorphous cell of about 72 metal atoms, made self-consistent at the one k-point (¼, ¼, ¼). Each run begins with a rough one in PBEsol, which in a charged cell gives a BRMIX warning, as it starts from neutral atoms. Every run is a single point at a structure that r²SCAN relaxed in our DFT code, in a cell that a learned potential had quenched. r²SCAN and LAK are meta-GGAs, and HSE06 is a screened hybrid. A shift is a core electron's binding energy, as XPS sees it, less its element's mean in the perfect cell. An initial-state shift has no hole, and is that of the depth of r²SCAN's 1s level, for the metals too. A shift with the hole comes from the cost in total energy of taking an electron from one atom's O 1s, In 3d, Ga 2p or Zn 2p shell and out of the cell, while the valence electrons relax, without spin, and the atoms and the other core electrons are held. That cost less the 1s level's depth is set against its mean over eight O, or two atoms of that metal, drawn at random from the perfect cell, and the difference is added to the initial-state shift. So a cell's drawn atoms of one element have the same mean shift in every method, and the methods' agreement on the metals is partly by construction. The crystals were relaxed in r²SCAN in VASP, and then run likewise. In, Ga and Zn count as bonded to O within 2.65, 2.35 and 2.5 Å, and to H within 2.45, 2.2 and 2.25, and H to O within 1.3.", "film's_making": "The film is modelled by 8 cubic, periodic and stoichiometric cells of 171 atoms, with no surface and no hydrogen of their own. A learned potential cooled each from a melt, at 10 K/ps from 1,900 to 700 K, at no pressure. r²SCAN relaxed the cells to zero pressure, though a cube keeps a shear stress of about 1 GPa, and aged them: it put a vacancy (neutral, and +2) or a proton at each O, or a hydride beside each metal atom, relaxed, undid that and relaxed again, and kept any form that was over 0.04 eV lower with no O–O or metal–metal bond. A wider search can still find lower ones. A sputtered or ALD film isn't made so, and its structure may differ.", "known_errors": "An initial-state shift can have the wrong sign beside a defect: in our first 450 or so defects, r²SCAN's hole added 0.4 to 1.0 eV at a hydroxyl, and took 0.3 to 1.0 eV from a metal with trapped electrons, 0.2 ± 0.1 from a hydride's metal and 0.1 ± 0.2 from an O beside a vacancy. Beside a charged defect that was alone, with no free carriers, the shifts would be roughly 0.2 eV higher for each positive charge and lower for each negative one, which can be 100% of them, and that isn't added. The few drawn atoms leave the zero of the shifts with a hole unsure by about 0.04 eV, or 8% of a shift of 0.5 eV. In five defects' cells, a cutoff of 600 eV or four k-points moved r²SCAN's shifts by at most 0.01 eV, or 2% of their mean size. Between gases, such shifts were within about 5% of those of PySCF with all electrons, though each metal had only two or three gases. No larger cell was tried, and no second code has repeated a film.", "lab_check": "Against hydroxyls' measured O 1s shifts in eight crystalline hydroxides and oxyhydroxides, r²SCAN's were 14% (0.16 eV) off on average, mostly too small, which passes our bar of 25%. LAK's and HSE06's were 12% off. In amorphous InGaZnO₄, ZnGa₂O₄ and ZnAl₂O₄, seven separations of O 1s from a metal's line, less the same in that metal's own oxide, were 92% (0.23 eV) off in r²SCAN, which misses that bar, though the sources themselves scatter by 0.1 to 0.3 eV. The shifts of metal–metal bonds in GaSe and InSe had the right sign and were 33% too small, but are too few for a test. No shift at a vacancy or a hydride was checked.", "series": "XPS shifts: perfect cells of amorphous In–Ga–Zn oxide (In:Ga:Zn = 1:2:1)", "cell": {"name": "cell 7", "atoms": "In18 Ga36 Zn18 O99", "side_Å": 12.81, "film's_density_g/cm³": 5.66}, "atoms": [{"line": "In 3d of atom 13", "neighbours": "O at 2.16, 2.16, 2.19, 2.24, 2.32 and 2.50 Å; nearest metal Zn at 2.99 Å", "initial-state_shift_in_r²SCAN_eV": 0.69, "shift_with_the_hole_eV": {"r²SCAN": 0.6, "LAK": 0.63, "HSE06": 0.62}}, {"line": "In 3d of atom 17", "neighbours": "O at 2.11, 2.11, 2.12, 2.14, 2.20 and 2.38 Å; nearest metal Zn at 3.03 Å", "initial-state_shift_in_r²SCAN_eV": -0.47, "shift_with_the_hole_eV": {"r²SCAN": -0.38, "LAK": -0.4, "HSE06": -0.4}}, {"line": "Ga 2p of atom 19", "neighbours": "O at 1.81, 1.87, 1.87 and 1.93 Å; nearest metal Zn at 2.99 Å", "initial-state_shift_in_r²SCAN_eV": 0.22, "shift_with_the_hole_eV": {"r²SCAN": 0.24, "LAK": 0.22, "HSE06": 0.25}}, {"line": "Ga 2p of atom 26", "neighbours": "O at 1.85, 1.87, 1.88, 2.08 and 2.14 Å; nearest metal In at 2.99 Å", "initial-state_shift_in_r²SCAN_eV": 0.1, "shift_with_the_hole_eV": {"r²SCAN": 0.07, "LAK": 0.09, "HSE06": 0.06}}, {"line": "Zn 2p of atom 59", "neighbours": "O at 1.89, 1.97, 1.98 and 2.00 Å; nearest metal Zn at 2.66 Å", "initial-state_shift_in_r²SCAN_eV": 0.21, "shift_with_the_hole_eV": {"r²SCAN": 0.15, "LAK": 0.15, "HSE06": 0.15}}, {"line": "Zn 2p of atom 64", "neighbours": "O at 1.94, 1.95, 1.96 and 2.06 Å; nearest metal Ga at 2.98 Å", "initial-state_shift_in_r²SCAN_eV": -0.17, "shift_with_the_hole_eV": {"r²SCAN": -0.12, "LAK": -0.12, "HSE06": -0.11}}, {"line": "O 1s of atom 74", "neighbours_(and_how_many_O_each_metal_has)": "Ga at 1.86 Å (4 O), Ga at 1.86 Å (5 O), In at 2.25 Å (6 O)", "initial-state_shift_in_r²SCAN_eV": -0.21, "shift_with_the_hole_eV": {"r²SCAN": -0.2, "LAK": -0.19, "HSE06": -0.21}}, {"line": "O 1s of atom 80", "neighbours_(and_how_many_O_each_metal_has)": "Ga at 1.87 Å (4 O), Zn at 1.92 Å (4 O), Zn at 1.97 Å (4 O), Zn at 2.06 Å (4 O)", "initial-state_shift_in_r²SCAN_eV": 0.83, "shift_with_the_hole_eV": {"r²SCAN": 0.83, "LAK": 0.8, "HSE06": 0.84}}, {"line": "O 1s of atom 93", "neighbours_(and_how_many_O_each_metal_has)": "Ga at 1.85 Å (5 O), Ga at 1.87 Å (5 O), In at 2.11 Å (6 O)", "initial-state_shift_in_r²SCAN_eV": -0.72, "shift_with_the_hole_eV": {"r²SCAN": -0.58, "LAK": -0.58, "HSE06": -0.59}}, {"line": "O 1s of atom 110", "neighbours_(and_how_many_O_each_metal_has)": "Ga at 1.81 Å (4 O), Zn at 1.95 Å (4 O), In at 2.19 Å (6 O)", "initial-state_shift_in_r²SCAN_eV": -0.34, "shift_with_the_hole_eV": {"r²SCAN": -0.36, "LAK": -0.37, "HSE06": -0.39}}, {"line": "O 1s of atom 121", "neighbours_(and_how_many_O_each_metal_has)": "Ga at 1.82 Å (4 O), Ga at 1.94 Å (5 O), In at 2.05 Å (5 O)", "initial-state_shift_in_r²SCAN_eV": -0.22, "shift_with_the_hole_eV": {"r²SCAN": -0.14, "LAK": -0.14, "HSE06": -0.14}}, {"line": "O 1s of atom 140", "neighbours_(and_how_many_O_each_metal_has)": "Ga at 1.94 Å (5 O), Zn at 2.09 Å (4 O), In at 2.23 Å (6 O), In at 2.38 Å (6 O)", "initial-state_shift_in_r²SCAN_eV": -0.4, "shift_with_the_hole_eV": {"r²SCAN": -0.72, "LAK": -0.73, "HSE06": -0.74}}, {"line": "O 1s of atom 149", "neighbours_(and_how_many_O_each_metal_has)": "Ga at 1.83 Å (4 O), Ga at 1.87 Å (4 O), Zn at 1.93 Å (4 O)", "initial-state_shift_in_r²SCAN_eV": 0.74, "shift_with_the_hole_eV": {"r²SCAN": 0.91, "LAK": 0.93, "HSE06": 0.94}}, {"line": "O 1s of atom 170", "neighbours_(and_how_many_O_each_metal_has)": "Ga at 1.83 Å (4 O), In at 2.10 Å (5 O), In at 2.16 Å (5 O)", "initial-state_shift_in_r²SCAN_eV": -0.14, "shift_with_the_hole_eV": {"r²SCAN": -0.2, "LAK": -0.19, "HSE06": -0.18}}], "initial-state_shifts_of_all_its_atoms_in_r²SCAN_eV": {"In": {"atoms": 18, "standard_deviation": 0.36, "least": -0.48, "most": 0.7, "mean_by_neighbours,_where_three_or_more_have_them": {"the 6 with 5 O": 0.1, "the 11 with 6 O": -0.06}}, "Ga": {"atoms": 36, "standard_deviation": 0.22, "least": -0.6, "most": 0.31, "mean_by_neighbours,_where_three_or_more_have_them": {"the 20 with 4 O": 0.0, "the 16 with 5 O": 0.01}}, "Zn": {"atoms": 18, "standard_deviation": 0.27, "least": -0.72, "most": 0.4, "mean_by_neighbours,_where_three_or_more_have_them": {"the 15 with 4 O": 0.06}}, "O": {"atoms": 99, "standard_deviation": 0.36, "least": -0.72, "most": 0.83, "mean_by_neighbours,_where_three_or_more_have_them": {"the 15 with Ga2Zn": 0.14, "the 3 with Ga2Zn2": 0.43, "the 6 with Ga3": 0.14, "the 5 with Ga3Zn": 0.31, "the 9 with In2Ga": -0.2, "the 4 with In2Ga2": -0.08, "the 10 with In2GaZn": -0.02, "the 13 with InGa2": -0.12, "the 5 with InGa2Zn": 0.34, "the 14 with InGaZn": -0.35, "the 3 with InGaZn2": 0.17}}}, "mean_binding_energy_of_O_1s_less_a_metal_line's,_less_the_same_in_its_crystalline_oxide_eV": {"In 3d, against In₂O₃": {"r²SCAN": 0.29, "LAK": 0.28, "HSE06": 0.26}, "Ga 2p, against β-Ga₂O₃": {"r²SCAN": -0.15, "LAK": -0.16, "HSE06": -0.16}, "Zn 2p, against ZnO": {"r²SCAN": -0.23, "LAK": -0.21, "HSE06": -0.18}}, "mean_seconds_for_one_hole_on_16_vCPUs,_with_the_last_two_starting_from_r²SCAN's_orbitals": {"the start in PBEsol": 292, "r²SCAN": 534, "LAK": 550, "HSE06": 3056}, "run_times": ["r²SCAN ground state, with core levels and field gradients, in VASP (171 atoms): 662 s on 16 vCPUs (AMD EPYC).", "single points with a core hole in r²SCAN, then LAK, then HSE06, in VASP, 14 runs (171 atoms): 3,040 to 7,406 s each on 16 vCPUs (AMD EPYC, Intel Xeon).", "LAK ground state, with core levels and field gradients, in VASP (171 atoms): 570 s on 16 vCPUs (AMD EPYC).", "HSE06 ground state, with core levels and field gradients, in VASP (171 atoms): 4,201 s on 16 vCPUs (Intel Xeon)."]}